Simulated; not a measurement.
{"formula": "Sb2(SO4)3", "space_group": "R-3", "property": "relaxed structure and formation energy", "method": {"name": "r²SCAN", "program": "dft", "known_error": "On oxides and halides in our tests, it missed measured formation enthalpies by 0.07 eV per atom and volumes by 1% on average. Its competing phases and elements may have used any of our builds. Put on one zero, their energies agreed within 0.13 meV per atom in nine of ten, but about one magnetic run in fifty ended in another state."}, "notes": ["DFT took every step of the relaxation. No distortion of lower symmetry was looked for, except any that an order of spins or orbitals brings, so the crystal may be unstable against one.", "The values with spin–orbit coupling rest on a further run, with no atom moved. All the others leave it out.", "The hull is built from a list of measured and predicted phases of these elements, in the same method. Most of those were relaxed by a learned potential and then loosely by DFT, which in a few left the potential's cell as it was.", "A label such as Sb1 counts that element's sites, in the structure's order.", "The formation energy is relative to rhombohedral Sb, orthorhombic S₈ and O₂ molecules.", "The gap in r²SCAN is typically 20 to 30% too narrow, by our tests.", "With spin–orbit coupling a gap in r²SCAN is usually too narrow, so it needn't be nearer the real one than the gap without."], "caution": "Some of these results are doubtful; see the notes after them.", "values": {"formation_energy_eV_per_atom": -1.362, "energy_above_hull_meV_per_atom": 21, "cohesive_energy_eV_per_atom": 4.19, "band_gap_eV": 4.92, "gap_is_direct": true, "least_direct_gap_eV": 4.92, "density_g_per_cm3": 3.3, "volume_Å3_per_atom": 15.76, "magnetic_order": "none", "formation_energy_with_spin_orbit_eV_per_atom": -1.356, "band_gap_with_spin_orbit_eV": 4.78, "least_direct_gap_with_spin_orbit_eV": 4.81, "dimensions_of_bonding": 3, "is_polar": false, "nearest_neighbours_Å": {"S–O": 1.45, "Sb–O": 2.07}, "neighbours": {"Sb1": "6 O (3 at 2.08 and 3 at 2.48 Å)", "Sb2": "6 O (3 at 2.07 and 3 at 2.58 Å) [SbO₃ trigonal pyramid]", "S": "4 O (2 at 1.45, 1 at 1.50 and 1 at 1.52 Å)", "O1 and O4": "1 S at 1.50 to 1.52 Å and 1 Sb at 2.07 to 2.08 Å (S–O–Sb 137 to 153°)", "O2 and O3": "1 S at 1.45 Å and 1 Sb at 2.48 to 2.58 Å (S–O–Sb 131 to 145°)"}, "lowest_mixture_of_other_formulas": [{"formula": "Sb2O(SO4)2", "space_group": "P4_12_12", "share_of_atoms": 0.574, "formation_energy_eV_per_atom": -1.409, "structure_is_from": "the Materials Project"}, {"formula": "Sb2S6O21", "space_group": "P-1", "share_of_atoms": 0.426, "formation_energy_eV_per_atom": -1.288, "structure_is_from": "the Materials Project"}], "energy_above_that_mixture_meV_per_atom": -5}, "measured": ["Measured on Sb2(SO4)3 (P21/c): formation enthalpy -1.465 eV/atom (298 K).", "Measured on Sb2(SO4)3 (P21/c): formation enthalpy -2402 kJ/mol (298 K).", "Measured on Sb2(SO4)3 (P21/c): formation enthalpy -575.3 kcal/mol (298 K).", "Measured on Sb2S3O12 (P21/c): volume 12.96 Å³/atom (diffraction)."], "structure": {"cell": {"a": 9.461, "c": 20.737}, "sites": [["Sb", "6c", 0, 0, 0.1295], ["Sb", "6c", 0, 0, 0.3618], ["S", "18f", -0.0092, 0.251, 0.7496], ["O", "18f", -0.0081, 0.8162, 0.187], ["O", "18f", 0.0109, 0.2496, 0.0857], ["O", "18f", 0.0355, 0.5137, 0.0687], ["O", "18f", 0.0713, 0.1968, 0.6996]], "relaxed_in": "r²SCAN", "before_relaxation": {"source": "a calculated one from the Materials Project", "space_group": "R-3", "cell": {"a": 8.901, "c": 24.319}, "sites": [["Sb", "6c", 0, 0, 0.1428], ["Sb", "6c", 0, 0, 0.3476], ["S", "18f", 0.0019, 0.2932, 0.7492], ["O", "18f", 0.0012, 0.7868, 0.1966], ["O", "18f", 0.0479, 0.2277, 0.0874], ["O", "18f", 0.0852, 0.5128, 0.0664], ["O", "18f", 0.0859, 0.2383, 0.7063]]}}, "notes_on_the_results": {"notes": ["The crystal's relaxation moved far from the starting structure.", "Through its 6 O, each Sb shares corners with 6 S. Through its 4 O, S shares corners with 4 Sb.", "Started from a learned potential's guess instead, DFT ends with 34 of the 34 atoms over 0.15 Å from the places that are given, by up to 0.90 Å for O, in a cell that is strained by up to 7%. That is 91 meV lower for all 34 atoms together, though on another k-mesh.", "The crystal lies 21 meV per atom above another structure of this formula, one from OQMD in space group P2_1/c. That structure has a formation energy of −1.384 eV per atom and 13.4 Å³ per atom, and is listed with 68 atoms in its primitive cell. On its own mesh of k-points, that structure's gap is 4.7 eV in r²SCAN.", "No moments survive from a start with parallel spins.", "The band gap is direct, at the zone-boundary point k = (0, 0, 1.5). Here k is in the reciprocal axes of the conventional cell."]}, "run_times": {"relaxation_and_ground_state": ["The learned potential PET-MAD, first guess at the structure, which DFT may not use (34 atoms): 16 s on 4 vCPUs (Intel Xeon).", "r²SCAN single point, 3 runs (34 atoms, 16 k-points): from 7 s to 38 s (spin-polarised) on 4 vCPUs, summing to 62 s.", "r²SCAN relaxation, 2 runs (34 atoms, 16 k-points): 12 s (6 steps) and 32 s (11 steps) on 4 vCPUs.", "r²SCAN relaxation, 4 runs (34 atoms): from 7 s (4×4×4 k-mesh, 2 steps) to 39 s (16 k-points, 13 steps) on 16 vCPUs, summing to 73 s.", "r²SCAN single point with band energies (34 atoms, 3×3×3 k-mesh, bands at 39 k-points): 55 s on 4 vCPUs (Intel Xeon Platinum 8488C).", "r²SCAN single point with band energies, 2 runs (34 atoms, 3×3×3 k-mesh): 12 s (bands at 32 k-points) and 12 s (bands at 38 k-points) on 16 vCPUs (AMD EPYC).", "r²SCAN+SOC single point with band energies, 2 runs (34 atoms, 16 k-points): 16 s (with a search for the band edges over many further k-points) and 25 s (bands at 10 k-points) on 16 vCPUs (AMD EPYC).", "Together these used 49 vCPU-minutes."]}}